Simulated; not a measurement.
{"formula": "InSiTe", "space_group": "R-3m", "property": "point defect", "of": {"defect": "Se on Te's site"}, "method": {"name": "r²SCAN+rVV10 supercell at one k-point, searched from several starting structures in PBEsol, corrected for its size, and set against HSE06's band edges", "program": "VASP 6.6.1, with our DFT code for the band edges and the permittivity, and pydefect 0.10.1 for the correction"}, "notes": ["Charges from +2 to −2 were calculated, in a supercell of 48 atoms whose images lie 10.9 Å apart. There, at one mean-value k-point, away from Γ, VASP relaxed 15 defect structures with PBEsol, and then, with r²SCAN+rVV10, the best at each charge that the defect held. A relaxation stops, often at its first step in the second functional, once it is predicted to gain under 4 meV more in the first or 8 meV in the second, and that gain is counted. One that runs out of steps may have up to 50 meV left. The size correction (after Kumagai and Oba) uses a static permittivity of 9.0 to 12.2 by axis.", "An electron that might trap itself beside it wasn't sought. Only the nearest neighbours are listed, so longer bonds may be left out.", "The remaining notes are on the crystal's structure and ground state.", "Without spin–orbit coupling, a narrow gap in r²SCAN+rVV10 of a compound of Sb, Te, Hg or Tl can be too wide as well as too narrow.", "With spin–orbit coupling a gap in r²SCAN+rVV10 is usually too narrow, so it needn't be nearer the real one than the gap without."], "caution": "Some of these results are doubtful; see the notes after them.", "structure": {"cell": {"a": 4.104, "c": 36.788}, "sites": [["In", "6c", 0, 0, 0.2463], ["Si", "6c", 0, 0, 0.1761], ["Te", "6c", 0, 0, 0.3799]], "relaxed_in": "r²SCAN+rVV10", "starting_structure": "a guess, made by putting other elements into a structure that a learned potential had relaxed, and scaling its cell"}, "values": {"host_band_gap_eV": 0.9, "stable_charges": [0], "transition_levels": [], "formation_energy_with_fermi_level_at_valence_band_top_eV": {"0": -0.17}, "formation_energy_with_fermi_level_in_mid_gap_eV": -0.17, "growth_for_these_energies": {"favours_the_defect": "most", "chemical_potentials_from_elements_at_0_K_eV": {"Se": -0.89, "Te": -0.46}, "in_equilibrium_with": ["the phases into which the crystal would decompose, in its place", "solid InTe (structure by analogy)", "solid InSe from the Materials Project"]}}, "ground_state": {"method": "r²SCAN+rVV10", "program": "our DFT code", "energy_above_hull_meV_per_atom": 100, "magnetic_order": "none"}, "notes_on_the_results": {"notes": ["Its formation energy is below zero at every Fermi level, so either the crystal takes up this defect in bulk, or a competing phase that would limit it isn't listed.", "Aligned by the mean electrostatic potential, HSE06's valence-band top lies 0.18 eV below r²SCAN+rVV10's, and its conduction-band bottom 0.12 eV above r²SCAN+rVV10's, whose gap is 0.60 eV with the supercell's settings. These values leave out spin–orbit coupling, which narrows the ground state's gap by 0.11 eV. Unless it is said below, a deep level stays put while those edges move, so its depth changes by that edge's shift.", "The defect is neutral at every Fermi level, with no level in the gap.", "At a charge of 0, it has 3 In at 2.63 Å, where Te had 3 In at 2.80 Å.", "These energies put the crystal 100 meV per atom above its competing phases of other formulas, so it is taken as level with them, which narrows the chemical potentials' range or fixes them.", "No growth is in equilibrium with so unstable a crystal. Its own atoms' chemical potentials are on average 0.10 eV higher than those that are used, and one element's may be many times that, which would shift the formation energies, but not the levels.", "The remaining notes are on the crystal's structure and ground state.", "The crystal's relaxation moved far from the starting structure."], "on_the_method": {"known_error": "This sort of defect wasn't checked systematically, but donors' levels deeper than 0.1 eV were 0.4 eV from measured ones on average, and anion vacancies' 0.6 eV; formation energies were 0.5 eV off for Schottky and Frenkel pairs, nearly all in halides, and a like calculation of neutral oxygen vacancies was 0.8 eV off."}}, "run_times": {"this_property": ["Our DFT code, r²SCAN single point, 2 runs (6 atoms): 5 s (256 k-points) and 7 s (64 k-points) on 4 vCPUs (AMD EPYC).", "Our DFT code, r²SCAN single point with band energies, 2 runs (6 atoms, 128 k-points): 5 s (bands at 3 k-points) and 8 s (bands at 89 k-points) on 4 vCPUs (AMD EPYC).", "Our DFT code, HSE06 single point with band energies (6 atoms, 100 k-points, bands at 1 k-point): 41 s on 16 vCPUs (AMD EPYC).", "Our DFT code, r²SCAN single point with band energies (6 atoms, 98 k-points, bands at 4 k-points): 6 s on 4 vCPUs (AMD EPYC).", "Our DFT code, r²SCAN DFPT Γ-point phonons, permittivity and Born charges with their ground state (6 atoms, 256 k-points, further k-points of its own for the field's response): 70 s on 16 vCPUs (AMD EPYC).", "pydefect, finite-size charge corrections, 12 runs: 3 to 4 s each on 4 vCPUs (AMD EPYC), summing to 37 s.", "Its runs, timed or not, include those on the perfect crystal, and any on an element, but not those behind its hull of competing phases."]}}